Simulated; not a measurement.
{"formula": "InAsS4", "space_group": "I-4", "property": "effective masses", "method": {"name": "r²SCAN+rVV10 without spin–orbit coupling or phonons, as the bare bands' conductivity masses, averaged over each edge's carriers at 300 K", "program": "The DFT code and BoltzTraP2 26.3.1", "known_error": "In our tests against HSE06 with spin–orbit coupling, r²SCAN's mean masses were 8% off for the electrons of 12 semiconductors and 13% off for the holes of nine, which were mostly too light."}, "notes": ["A carrier's mass is the harmonic mean over directions.", "The distance to the next band is the least at one k-point, among the states within 0.1 eV of the edge.", "Coordinates of k are in the reciprocal axes of the conventional cell.", "The remaining notes are on the crystal's structure and ground state.", "The gap in r²SCAN+rVV10 is typically 20 to 30% too narrow, by our tests."], "values": {"electron_mass_mₑ": 0.87, "electron_masses_by_direction_mₑ": {"in the ab plane": 1.0, "along c": 0.69}, "electron_density_of_states_mass_mₑ": 0.86, "effective_density_of_conduction_states_at_300_K_per_cm3": 2e+19, "conduction_bottom_at": "zone-boundary point k = (0, 0, 1)", "distance_to_the_next_conduction_band_eV": 1.28, "hole_mass_mₑ": 1.2, "hole_masses_by_direction_mₑ": {"in the ab plane": 1.4, "along c": 0.91}, "hole_density_of_states_mass_mₑ": 1.8, "effective_density_of_valence_states_at_300_K_per_cm3": 6.2e+19, "valence_top_at": "zone-boundary point k = (0.5, 0.5, 0)", "distance_to_the_next_valence_band_eV": 0.26}, "structure": {"cell": {"a": 5.703, "c": 9.33}, "sites": [["In", "2a", 0, 0, 0], ["As", "2c", 0, 0.5, 0.25], ["S", "8g", 0.2063, 0.2518, 0.3744]], "relaxed_in": "r²SCAN+rVV10", "starting_structure": "a calculated one from the Alexandria database"}, "ground_state": {"method": "r²SCAN+rVV10", "program": "dft", "energy_above_hull_meV_per_atom": 84, "magnetic_order": "none"}, "run_times": {"this_property": ["r²SCAN+rVV10 single point with band energies, 5 runs (6 atoms, 4×4×4 k-mesh): from 10 s (bands at 61 k-points) to 47 s (bands at 259 k-points) on 4 vCPUs, summing to 2.1 min.", "BoltzTraP2, band interpolation and Boltzmann transport (6 atoms, 4 bands, 572 irreducible k-points): 7 s on 4 vCPUs (Intel Xeon).", "Together these used 8.9 vCPU-minutes."]}}